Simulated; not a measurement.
{"material": "amorphous SiO₂/largely crystalline HfO₂ with an oxide layer of 50% Ba and 50% Te", "family": "dipole layers between amorphous silica and largely crystalline hafnia", "design": {"dopant": "Te", "codopant": "Ba", "share": 50}, "added_cations_1e14_per_cm2": {"Ba": 3.63, "Te": 3.63}, "method": "Learned potentials made this structure. NEP89 quenched the two films, and PET-MAD relaxed them, and then, with every mass set to 25 u, melted the middle of the stack at 5000 K, held it at 3200 K for 4.5 ps, cooled it to 1400 K in 9 ps and then to 100 K, and relaxed it. r²SCAN at 500 eV (PAW, Γ point, dipole correction) then relaxed it for up to 12 steps, towards 0.12 eV/Å. Atoms tagged 0 stayed where the potentials put them, and those tagged 2 moved as one body. The undoped stacks' and crystalline oxides' values were calculated beforehand in the DFT code, with the same PAW files. A threshold shift is the vacuum step of a blank, which is the same stack with a layer of HfO₂, less this stack's.", "check_against_measurements": "This method missed its check: for six elements, differences between mean shifts were 0.32 V off, where 0.25 was allowed and predicting no change gives 0.44. That supports a large change's direction, and not its size. The other quantities are unchecked. No measured shift was compared for Ba. No measured shift was compared for Te.", "limits": "There is no silicon channel, gate metal or fixed charge, and the layer was put at the interface by hand. The potentials have no explicit long-range electrostatics. PET-MAD's energies favour large dipoles more than r²SCAN's do, so it probably exaggerates differences between layers. The slab's free faces can set its gap. The melt's height is fixed by an assumed volume for each oxide, which the added thickness mostly repeats.", "note": "This is one small glass. Its step scatters from glass to glass by 0.6 to 1.2 V, depending on the layer, so only the mean of many is a prediction. A state's shares are as the DFT code divides it among the atoms, and another division would give other shares.", "zero_of_the_shifts": "The blank only adds HfO₂ to HfO₂, which should shift nothing, yet its vacuum step lies 0.26 ± 0.05 V from that of the stack with no layer, for an unknown cause. So the zero of these shifts is unsure by about that much, and those from the blank were mostly more negative than the measured ones.", "threshold_shift_of_all_cells_V": {"mean": -1.042, "standard_error": 0.08, "cells": 127, "mean_from_the_stack_with_no_layer": -0.766}, "r2SCAN": {"vacuum_step_hafnia_less_silica_eV": -1.027, "slab_gap_eV": 2.228, "highest_filled_state_shares": {"O": 0.94, "Si": 0.05, "Hf": 0.0, "Te": 0.0, "Ba": 0.01}, "lowest_empty_state_shares": {"O": 0.43, "Si": 0.0, "Hf": 0.09, "Te": 0.43, "Ba": 0.05}, "threshold_shift_V": -0.492, "largest_force_left_eV_per_angstrom": 0.066, "dopants": {"Ba": {"effective_coordination_number": 5.36, "oxygen_bond_angstrom": 2.678, "share_of_its_oxygens_on_Si": 0.75, "share_of_its_oxygens_on_Hf": 0.25}, "Te": {"effective_coordination_number": 3.11, "oxygen_bond_angstrom": 1.906, "share_of_its_oxygens_on_Si": 0.15, "share_of_its_oxygens_on_Hf": 0.77}}, "Si_O_Si_bridges": 42, "oxygens_on_one_Si": 12, "O_O_bonds": 0}, "structure_from_the_learned_potentials": {"cell_angstrom": [10.5, 10.5, 30.0], "elements": "O Si O Si O O O Si O O Si Si O O Si Si O Si O Si O O O O O O Si O O Si Si O Si O O O O O O O O O Si O Si Si Si Si O O O O O O O O Si Si O O O O Si Si O O Si O O O O Si O O Hf O Hf O O O O O O O Hf Hf O Hf O O O O O O O O O O O Hf O Hf O O O Hf Hf O Hf O Hf O O O O Hf O O O O O Hf Hf Hf O Hf O Hf O O O O O Hf Hf O Hf Hf Hf O Hf O Hf O O O O O O Te Ba O Te Te Ba O Ba O O O O Ba O Te", "tags": "10011010111001110001011000111001110010000001100101111000100010110011111012112111111111122212211122222221211122212221212122211111222121122221112211111111111111111111", "positions_angstrom": [[4.094, 1.3, 11.492], [8.084, 5.656, 6.596], [2.458, 1.23, 7.792], [0.548, 1.215, 12.092], [3.939, 5.94, 9.856], [4.621, 7.228, 5.501], [2.817, 2.863, 9.769], [8.967, 0.831, 7.18], [3.788, 6.23, 12.444], [5.658, 8.042, 10.309], [4.242, 4.749, 13.046], [7.81, 8.662, 6.797], [7.625, 8.585, 8.43], [8.591, 6.775, 10.741], [2.91, 6.06, 11.096], [6.53, 9.095, 9.565], [8.011, 5.58, 8.224], [2.859, 3.557, 5.763], [8.404, 7.239, 6.269], [10.132, 7.257, 14.346], [5.014, 1.647, 7.238], [10.134, 7.782, 12.81], [0.141, 2.822, 11.778], [6.356, 9.006, 6.165], [0.539, 3.223, 7.96], [4.599, 8.04, 7.964], [4.268, 2.59, 10.597], [9.107, 4.316, 10.131], [7.692, 8.473, 12.586], [5.016, 5.669, 5.915], [3.93, 6.607, 8.39], [7.048, 10.126, 10.765], [1.234, 7.384, 9.189], [2.879, 4.277, 13.906], [9.648, 1.973, 6.231], [4.716, 5.544, 7.493], [0.826, 0.518, 10.65], [10.43, 6.488, 8.948], [6.643, 5.344, 5.831], [5.637, 10.237, 8.754], [2.336, 6.854, 8.148], [2.965, 3.714, 7.374], [6.07, 1.26, 8.386], [8.038, 2.62, 12.052], [6.583, 9.647, 12.284], [10.417, 3.417, 6.442], [4.815, 8.59, 6.435], [8.961, 8.049, 11.692], [9.85, 0.458, 8.474], [9.515, 9.168, 10.647], [9.655, 0.629, 12.744], [5.468, 4.674, 14.021], [1.944, 7.347, 10.678], [3.967, 4.629, 5.168], [7.546, 1.38, 7.738], [0.984, 8.976, 9.04], [8.289, 1.442, 13.202], [3.644, 0.997, 6.65], [3.87, 9.921, 6.22], [9.304, 4.615, 6.211], [4.451, 3.828, 11.678], [1.226, 3.705, 5.459], [9.014, 5.828, 9.492], [9.175, 3.668, 11.594], [8.76, 9.914, 6.392], [3.258, 1.998, 5.403], [10.446, 10.047, 9.673], [7.026, 0.459, 13.218], [5.587, 2.319, 9.584], [9.433, 4.777, 12.738], [1.696, 1.13, 13.165], [2.073, 2.758, 8.326], [3.722, 7.44, 18.804], [3.249, 9.073, 23.01], [9.556, 5.039, 18.834], [5.353, 5.24, 20.642], [1.496, 7.959, 23.296], [1.722, 7.709, 21.099], [0.998, 1.277, 18.241], [3.152, 10.16, 19.376], [1.785, 4.949, 11.369], [8.605, 6.02, 17.31], [10.224, 3.218, 19.403], [2.563, 4.82, 19.813], [1.741, 3.272, 18.872], [3.275, 6.404, 20.69], [0.673, 4.634, 17.534], [10.247, 0.046, 24.399], [8.496, 4.143, 24.825], [4.994, 4.143, 24.832], [5.072, 10.474, 20.95], [8.498, 1.337, 24.774], [1.499, 9.397, 24.822], [2.992, 6.396, 16.318], [7.86, 5.123, 20.013], [3.617, 2.304, 19.017], [10.246, 9.073, 23.009], [8.495, 9.395, 24.824], [4.996, 6.586, 24.775], [3.248, 5.293, 24.401], [10.244, 1.296, 22.814], [3.249, 0.042, 24.401], [1.494, 6.587, 24.768], [2.628, 10.351, 16.516], [1.492, 1.339, 24.771], [10.048, 1.475, 20.52], [10.275, 8.146, 20.354], [5.677, 2.162, 16.381], [6.747, 0.044, 24.401], [3.249, 3.823, 23.01], [8.495, 2.708, 23.299], [4.964, 2.648, 21.236], [6.743, 3.824, 23.011], [3.248, 1.296, 22.819], [4.997, 9.394, 24.828], [1.787, 4.777, 15.898], [6.741, 6.547, 22.819], [2.872, 3.449, 16.919], [6.744, 9.075, 23.009], [8.397, 2.62, 21.221], [10.246, 6.545, 22.814], [8.495, 7.959, 23.298], [6.745, 5.292, 24.403], [3.576, 1.264, 20.76], [0.062, 6.254, 19.778], [0.937, 4.412, 13.076], [4.933, 7.775, 21.134], [5.03, 9.195, 19.544], [1.499, 4.145, 24.824], [3.248, 6.546, 22.817], [5.0, 1.337, 24.777], [5.987, 10.437, 18.211], [8.498, 6.584, 24.768], [4.745, 3.236, 17.631], [6.758, 6.748, 20.62], [10.248, 3.821, 23.009], [4.996, 7.956, 23.3], [1.498, 2.707, 23.297], [10.248, 5.293, 24.398], [8.457, 7.86, 21.149], [6.666, 3.569, 20.699], [0.213, 10.103, 20.336], [4.996, 2.706, 23.301], [6.745, 1.298, 22.817], [6.526, 2.752, 18.814], [8.666, 6.804, 14.869], [10.36, 8.352, 15.618], [5.087, 9.46, 12.766], [5.288, 5.198, 17.463], [1.718, 10.005, 18.092], [3.583, 9.553, 10.674], [6.426, 7.787, 18.973], [7.308, 1.191, 17.824], [4.57, 6.903, 17.149], [0.338, 1.026, 15.375], [9.679, 8.364, 18.341], [7.667, 4.416, 14.95], [0.795, 6.105, 14.402], [0.617, 3.514, 14.868], [8.524, 0.806, 19.212], [1.589, 2.18, 20.878], [4.346, 1.121, 14.016], [8.538, 2.029, 14.654], [8.722, 7.851, 16.764]]}, "structure_after_r2SCAN": {"cell_angstrom": [10.5, 10.5, 30.0], "elements": "O Si O Si O O O Si O O Si Si O O Si Si O Si O Si O O O O O O Si O O Si Si O Si O O O O O O O O O Si O Si Si Si Si O O O O O O O O Si Si O O O O Si Si O O Si O O O O Si O O Hf O Hf O O O O O O O Hf Hf O Hf O O O O O O O O O O O Hf O Hf O O O Hf Hf O Hf O Hf O O O O Hf O O O O O Hf Hf Hf O Hf O Hf O O O O O Hf Hf O Hf Hf Hf O Hf O Hf O O O O O O Te Ba O Te Te Ba O Ba O O O O Ba O Te", "tags": "10011010111001110001011000111001110010000001100101111000100010110011111012112111111111122212211122222221211122212221212122211111222121122221112211111111111111111111", "positions_angstrom": [[4.132, 1.338, 11.517], [8.084, 5.656, 6.596], [2.458, 1.23, 7.792], [0.591, 1.164, 12.029], [3.96, 5.958, 9.853], [4.621, 7.228, 5.501], [2.849, 2.855, 9.759], [8.967, 0.831, 7.18], [3.829, 6.248, 12.413], [5.68, 8.048, 10.323], [4.407, 4.781, 12.936], [7.81, 8.662, 6.797], [7.625, 8.585, 8.43], [8.588, 6.744, 10.749], [2.928, 6.06, 11.084], [6.537, 9.103, 9.565], [8.011, 5.58, 8.224], [2.859, 3.557, 5.763], [8.404, 7.239, 6.269], [10.355, 7.158, 14.243], [5.014, 1.647, 7.238], [10.253, 7.725, 12.72], [0.193, 2.755, 11.684], [6.356, 9.006, 6.165], [0.539, 3.223, 7.96], [4.599, 8.04, 7.964], [4.314, 2.597, 10.578], [9.15, 4.306, 10.107], [7.774, 8.468, 12.594], [5.016, 5.669, 5.915], [3.93, 6.607, 8.39], [7.077, 10.12, 10.766], [1.236, 7.386, 9.187], [3.088, 4.171, 13.772], [9.648, 1.973, 6.231], [4.716, 5.544, 7.493], [0.877, 0.476, 10.598], [10.43, 6.488, 8.948], [6.643, 5.344, 5.831], [5.637, 10.237, 8.754], [2.336, 6.854, 8.148], [2.965, 3.714, 7.374], [6.07, 1.26, 8.386], [8.103, 2.588, 12.005], [6.66, 9.636, 12.294], [10.417, 3.417, 6.442], [4.815, 8.59, 6.435], [9.017, 8.015, 11.678], [9.85, 0.458, 8.474], [9.515, 9.145, 10.616], [9.705, 0.563, 12.662], [5.624, 4.813, 13.926], [1.943, 7.33, 10.676], [3.967, 4.629, 5.168], [7.546, 1.38, 7.738], [0.984, 8.976, 9.04], [8.383, 1.42, 13.157], [3.644, 0.997, 6.65], [3.87, 9.921, 6.22], [9.304, 4.615, 6.211], [4.61, 3.883, 11.568], [1.226, 3.705, 5.459], [9.02, 5.821, 9.486], [9.244, 3.635, 11.552], [8.76, 9.914, 6.392], [3.258, 1.998, 5.403], [10.444, 10.032, 9.652], [7.112, 0.45, 13.228], [5.621, 2.316, 9.573], [9.564, 4.694, 12.724], [1.74, 1.093, 13.099], [2.073, 2.758, 8.326], [4.34, 7.3, 18.539], [3.858, 8.843, 22.786], [10.12, 4.896, 18.672], [5.924, 5.072, 20.395], [2.106, 7.729, 23.071], [2.346, 7.534, 20.888], [1.521, 1.132, 18.087], [3.765, 10.028, 19.031], [1.858, 4.901, 11.341], [9.146, 5.917, 17.204], [10.82, 3.098, 19.283], [3.163, 4.684, 19.57], [2.301, 3.144, 18.681], [3.905, 6.234, 20.467], [1.19, 4.473, 17.394], [10.856, -0.184, 24.174], [9.105, 3.913, 24.6], [5.604, 3.913, 24.607], [5.637, 10.277, 20.705], [9.108, 1.108, 24.549], [2.108, 9.167, 24.598], [3.388, 6.307, 16.132], [8.443, 4.938, 19.866], [4.169, 2.166, 18.802], [10.855, 8.843, 22.785], [9.105, 9.165, 24.6], [5.605, 6.356, 24.55], [3.857, 5.063, 24.176], [10.853, 1.066, 22.589], [3.858, -0.188, 24.177], [2.103, 6.357, 24.543], [3.027, 10.357, 16.202], [2.102, 1.109, 24.546], [10.648, 1.303, 20.278], [10.884, 7.983, 20.202], [6.108, 2.118, 16.155], [7.356, -0.186, 24.176], [3.858, 3.593, 22.785], [9.104, 2.478, 23.074], [5.559, 2.445, 21.007], [7.352, 3.594, 22.786], [3.858, 1.066, 22.594], [5.606, 9.164, 24.603], [2.214, 4.652, 15.722], [7.35, 6.317, 22.594], [3.393, 3.381, 16.718], [7.353, 8.845, 22.784], [8.969, 2.386, 20.988], [10.856, 6.316, 22.59], [9.104, 7.729, 23.074], [7.354, 5.062, 24.178], [4.16, 1.082, 20.52], [0.647, 6.123, 19.56], [1.064, 4.252, 13.029], [5.542, 7.605, 20.895], [5.631, 9.022, 19.284], [2.109, 3.915, 24.6], [3.857, 6.316, 22.592], [5.609, 1.107, 24.552], [6.571, 10.303, 17.968], [9.107, 6.354, 24.544], [5.255, 3.166, 17.457], [7.356, 6.583, 20.399], [10.857, 3.591, 22.785], [5.606, 7.726, 23.075], [2.108, 2.478, 23.072], [10.857, 5.063, 24.173], [9.049, 7.67, 20.945], [7.258, 3.386, 20.508], [0.81, 9.935, 20.115], [5.605, 2.476, 23.077], [7.354, 1.068, 22.592], [7.079, 2.637, 18.582], [8.898, 6.759, 14.816], [10.687, 8.255, 15.481], [5.171, 9.439, 12.797], [5.791, 5.129, 17.172], [2.272, 9.899, 17.826], [3.604, 9.549, 10.757], [7.086, 7.659, 18.761], [7.833, 1.101, 17.572], [5.024, 6.795, 16.811], [0.473, 0.906, 15.315], [10.256, 8.254, 18.204], [7.821, 4.43, 14.882], [1.001, 5.98, 14.269], [0.929, 3.372, 14.838], [9.137, 0.722, 18.854], [2.187, 1.995, 20.683], [4.429, 1.084, 14.071], [8.745, 2.036, 14.571], [9.144, 7.765, 16.75]]}, "run_times": ["melt and quench of 2 cells with the learned potential PET-MAD, 64 runs (164 atoms): 2,436 to 5,922 s each on 4 vCPUs (AMD EPYC, Intel Xeon).", "r²SCAN relaxation, 127 runs (164 atoms): 134 to 1,048 s each on 16 vCPUs (AMD EPYC, Intel Xeon).", "HSE06 single point, 4 runs (164 atoms): 400 to 877 s each on 16 vCPUs (AMD EPYC, Intel Xeon)."]}